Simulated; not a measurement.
{"material": "amorphous H₃₅C₂₇B₂₀N₁₈ at 2.820 g/cm³", "nominal_atomic_percent": {"B": 20.0, "C": 27.0, "H": 35.0, "N": 18.0}, "how_its_cells_were_made": "Learned potentials (NEPs) cooled 6 melts of about 133 atoms (starting temperature 4000 K) at 8.8 to 560 K/ps, at the stated density. Of several coolings of each, the amorphous one of lowest energy was annealed by the learned potential PET-MAD. The amorphous ones were 6 from NEP89. VASP, in r²SCAN+rVV10 without spin, then relaxed each glass's atoms at 0 K. Springs hindered gas molecules from forming while it was hot. The density is an input. So fast a quench leaves far more dangling bonds than a real film has, and the composition may really crystallise or unmix.", "cell": "Number 1 of 6. One cell's values scatter about the glass's.", "atoms_in_the_cell": {"B": 27, "C": 36, "H": 47, "N": 24}, "structure": {"method": "A learned potential's quench, last relaxed in r²SCAN+rVV10 by our DFT code.", "cubic_cell_side_angstrom": 8.673, "positions_angstrom": {"B": [[8.3, 3.89, 3.12], [2.68, 2.16, 5.62], [6.29, 7.77, 0.03], [2.51, 2.46, 2.53], [0.41, 2.78, 7.41], [7.13, 2.53, 5.57], [1.5, 5.33, 4.62], [4.9, 1.0, 5.31], [8.26, 0.28, 3.22], [1.77, 1.06, 3.12], [0.48, 7.19, 4.93], [8.29, 7.42, 7.3], [4.88, 3.29, 6.36], [7.03, 8.54, 5.29], [7.94, 5.87, 6.42], [6.01, 2.59, 4.07], [0.94, 3.83, 5.35], [3.11, 5.79, 0.73], [8.55, 8.1, 0.91], [4.74, 6.08, 2.81], [2.34, 4.24, 0.5], [0.31, 1.72, 1.16], [3.9, 1.93, 0.79], [4.54, 0.97, 2.97], [2.9, 3.77, 7.56], [4.68, 4.25, 3.84], [5.08, 7.76, 6.67]], "C": [[5.74, 4.08, 1.55], [5.85, 1.2, 3.5], [6.79, 4.21, 7.51], [5.41, 1.46, 0.59], [5.58, 3.49, 7.8], [7.89, 6.57, 2.9], [4.61, 7.27, 3.68], [3.28, 0.65, 5.61], [0.49, 1.33, 5.33], [2.77, 8.11, 4.8], [5.54, 5.62, 5.68], [3.88, 8.29, 2.83], [3.69, 6.85, 4.75], [1.38, 6.79, 7.76], [4.86, 4.15, 0.31], [2.13, 3.87, 2.95], [3.25, 4.78, 3.32], [0.28, 7.45, 3.44], [2.91, 0.04, 7.04], [8.29, 5.29, 2.3], [2.7, 0.96, 0.61], [3.4, 5.8, 2.22], [5.65, 4.92, 2.78], [6.84, 0.15, 3.74], [1.99, 6.81, 0.39], [2.49, 8.37, 3.36], [4.55, 5.61, 0.03], [7.78, 3.49, 6.68], [1.01, 4.09, 3.84], [6.09, 2.11, 8.15], [1.2, 7.45, 1.28], [7.95, 7.37, 5.86], [2.16, 7.41, 6.74], [3.58, 3.43, 0.34], [0.24, 6.02, 7.7], [1.46, 7.57, 2.69]], "H": [[6.11, 1.44, 7.3], [7.31, 4.53, 8.41], [2.45, 1.89, 3.68], [6.16, 5.91, 4.84], [7.16, 0.7, 1.56], [1.06, 4.65, 7.68], [5.86, 1.83, 1.49], [4.51, 0.43, 8.1], [7.43, 2.9, 1.53], [3.87, 7.63, 8.41], [2.89, 8.64, 0.95], [6.71, 4.29, 1.16], [6.0, 7.47, 7.45], [0.08, 3.66, 1.08], [7.2, 6.44, 3.71], [1.77, 4.3, 1.94], [6.49, 8.01, 3.16], [1.23, 0.81, 7.89], [3.8, 4.81, 5.55], [2.6, 6.47, 2.55], [7.67, 4.4, 4.96], [1.73, 4.63, 5.89], [0.65, 5.38, 1.97], [7.09, 2.27, 8.45], [4.48, 5.8, 7.66], [8.66, 5.65, 0.0], [2.98, 2.82, 4.68], [3.69, 2.01, 7.35], [4.42, 2.95, 2.4], [5.74, 6.42, 1.56], [2.94, 6.61, 6.71], [6.56, 5.75, 0.46], [6.6, 5.0, 3.21], [0.09, 2.21, 3.63], [4.78, 3.06, 3.78], [6.16, 6.12, 7.47], [3.09, 4.85, 7.09], [7.79, 5.24, 1.34], [1.01, 0.47, 5.68], [3.76, 7.87, 1.85], [8.05, 1.08, 8.18], [5.43, 7.67, 4.22], [4.97, 8.38, 1.42], [7.3, 7.1, 2.15], [5.87, 3.08, 1.89], [0.5, 5.9, 4.85], [7.85, 1.03, 6.72]], "N": [[0.49, 1.3, 3.86], [6.51, 5.47, 6.81], [8.16, 0.56, 1.73], [7.27, 3.27, 4.1], [5.66, 0.06, 0.79], [5.73, 0.03, 5.9], [5.62, 2.34, 5.52], [5.78, 6.39, 0.54], [7.81, 1.19, 5.73], [1.41, 3.78, 8.06], [2.84, 5.71, 4.43], [0.09, 1.75, 8.38], [3.89, 2.11, 2.3], [4.1, 8.29, 7.66], [1.72, 1.53, 1.61], [7.7, 7.94, 8.46], [3.51, 2.75, 6.7], [8.41, 3.0, 1.76], [8.31, 4.53, 5.81], [1.16, 2.46, 5.94], [1.67, 7.65, 5.5], [2.23, 0.88, 7.93], [4.76, 4.48, 5.36], [4.53, 6.58, 5.98]]}}, "density": {"method": "It's an input.", "g_per_cm3": 2.82}, "pressure": {"method": "The static pressure at that density, in r²SCAN+rVV10 by our DFT code.", "known_error": "It was within 1.5 GPa of VASP's in 19 films. It depends on the quench, and isn't a prediction of a deposited film's stress.", "caution": "Some of these results are doubtful; see the notes after them.", "gpa": 46.2, "notes_on_the_results": {"caution": ["At this density the quenched network is strongly compressed, so the values below aren't those of a film that is free of stress."]}}, "thermal_conductivity": {"method": "Calculated by the harmonic theory of Allen and Feldman, in r²SCAN+rVV10 without spin, by our plane-wave PAW DFT code. That relaxed the cell's atoms again at its volume, to 0.003 eV/Å, and found its force constants by perturbation theory, at 500 eV and the k-point (¼, ¼, ¼). They were interpolated to 4×4×4 wavevectors, with the long-ranged forces of the Born charges. A mode's diffusivity sums its couplings to the others by the heat flux, and we gave that sum's delta function a Gaussian's standard deviation of 2.6 meV, which is four spacings of the lower half of the modes. The modes have Bose–Einstein statistics, and the structure is frozen at every temperature. Anharmonicity, the long free paths of sound waves, any electrons' heat and a film's interfaces are left out.", "known_error": "It failed its check, and can read far too low. For 17 films of silicon nitride, silicon and carbon at room temperature, it gave a median 0.7 of the measured value, and 0.4 to 1.0 for eight in ten. It told them apart no better than one constant does. Hydrogenated silicon came out at a third of the measured value, and a bulk diamond-like carbon at under a tenth. Three carbon films read 0.8 to 1.5 at room temperature, and 0.4 to 0.9 at 100 K.", "cautions": ["Some of these results are doubtful; see the notes after them."], "at_300_k_w_per_m_k": 1.82, "along_x_y_and_z_at_300_k_w_per_m_k": [1.86, 1.87, 1.73], "by_temperature_w_per_m_k": {"100 K": 0.466, "150 K": 0.86, "200 K": 1.23, "250 K": 1.55, "300 K": 1.82, "400 K": 2.24, "500 K": 2.52, "600 K": 2.72}, "notes_on_the_results": {"cautions": ["In this cell, halving or doubling the Gaussian changes the value at 300 K by 13%.", "In this cell, halving or doubling the Gaussian changes the value at 100 K by 39%."]}}, "dielectric_response": {"method": "Perturbation theory in r²SCAN+rVV10 by our DFT code, on a shifted 2×2×2 mesh, with the ions' part from the harmonic modes at Γ. One soft mode can dominate that part in a cell.", "known_error": "These weren't checked against measurements, and defect levels in a quenched cell's gap can inflate them. In 16 cells the electronic constant was a median 7% above that of a method in VASP, and the static one 11%.", "electronic_dielectric_constant": 6.1, "static_dielectric_constant": 8.7, "mean_born_charges_e": {"B": 1.51, "C": -0.18, "H": 0.17, "N": -1.77}}, "run_times": ["r²SCAN+rVV10 relaxation, perturbation theory with a field and Allen–Feldman sums in our DFT code (134 atoms): 514 s on 16 vCPUs (AMD EPYC)."]}